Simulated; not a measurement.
{"formula": "BiCuOSe", "space_group": "P4/nmm", "property": "effective masses", "method": {"name": "r²SCAN without spin–orbit coupling or phonons, as the bare bands' conductivity masses, averaged over each edge's carriers at 300 K", "program": "The DFT code and BoltzTraP2 26.3.1"}, "notes": ["A carrier's mass is the harmonic mean over directions.", "The distance to the next band is the least at one k-point, among the states within 0.1 eV of the edge.", "Spin–orbit coupling on its heavy atoms can change the masses markedly.", "Coordinates of k are in the reciprocal axes of the conventional cell.", "The remaining notes are on the crystal's structure and ground state.", "The ground state's two gaps alone don't show whether spin–orbit coupling has inverted the bands.", "r²SCAN puts Cu's and Ag's filled d levels too high, so such a compound's gap is typically 0.6 to 1.1 eV too narrow, and can close.", "With spin–orbit coupling a gap in r²SCAN is usually too narrow, unless the bands are inverted, so it needn't be nearer the real one than the gap without."], "caution": "Some of these results are doubtful; see the notes after them.", "values": {"electron_mass_mₑ": 0.29, "electron_masses_by_direction_mₑ": {"in the ab plane": 0.2, "along c": 2.8}, "electron_density_of_states_mass_mₑ": 0.55, "effective_density_of_conduction_states_at_300_K_per_cm3": 1e+19, "conduction_bottom_at": "Z", "distance_to_the_next_conduction_band_eV": 0.08, "hole_mass_mₑ": 0.93, "hole_masses_by_direction_mₑ": {"in the ab plane": 0.74, "along c": 1.9}, "hole_density_of_states_mass_mₑ": 3.7, "effective_density_of_valence_states_at_300_K_per_cm3": 1.8e+20, "valence_top_at": "near k = (0.19, 0.17, 0.01)", "distance_to_the_next_valence_band_eV": 0.0}, "measured": ["Measured: hole mass 0.6 m_e (powder).", "Measured: hole mass 0.8 m_e (polycrystal, 298 K, density-of-states, undoped, single parabolic band analysis with acoustic phonon scattering, Seebeck and carrier concentration)."], "structure": {"origin_choice": 2, "cell": {"a": 3.917, "c": 9.035}, "sites": [["Bi", "2c", 0.25, 0.25, 0.3612], ["Cu", "2a", 0.75, 0.25, 0], ["O", "2b", 0.75, 0.25, 0.5], ["Se", "2c", 0.25, 0.25, 0.8276]], "relaxed_in": "r²SCAN", "starting_structure": "a calculated one from the Materials Project"}, "ground_state": {"method": "r²SCAN", "program": "dft", "energy_above_hull_meV_per_atom": 0, "magnetic_order": "none"}, "notes_on_the_results": {"notes": ["HSE06 puts the conduction bottom at Γ, so the electrons' masses may differ from these."], "on_the_method": {"known_error": "Spin–orbit coupling takes much of this crystal's gap, so these masses can be far off, which our tests don't cover."}}, "run_times": {"this_property": ["r²SCAN single point with band energies, 2 runs (8 atoms, 192 k-points): 5 s (bands at 1 k-point) and 15 s (bands at 50 k-points) on 4 vCPUs.", "r²SCAN single point with band energies, 5 runs (8 atoms, 192 k-points): from 5 s to 14 s (both of those: bands at 245 k-points) on 16 vCPUs, summing to 41 s.", "BoltzTraP2, band interpolation and Boltzmann transport (8 atoms, 4 bands, 748 irreducible k-points): 27 s on 4 vCPUs (AMD EPYC).", "Together these used 14 vCPU-minutes."]}}